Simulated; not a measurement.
{"formula": "TiSnSe4", "space_group": "C2/m", "property": "optical response and colour of a metal", "method": {"name": "r²SCAN+rVV10", "program": "dft", "known_error": "In our tests on 21 metals, its reflectance near 633 nm missed the measured one by 4 percentage points in the median, but by 19 to 28 in copper, TiN and AuAl₂, and in an earlier test by 38 in VN."}, "notes": ["The spectrum is that of independent particles, without local fields or spin–orbit coupling. The free electrons' damping isn't calculated, but taken as 0.1 eV. The transitions between bands are smeared by 0.1 eV, and their lifetimes, which would smooth peaks and dips, are left out.", "A reflectance is a flat surface's at normal incidence, and the colour is that of its mirror reflection in daylight. They and ε are means over polarisations. The film is free-standing and has that mean ε, and the sunlight is AM1.5G. The sphere is far smaller than the wavelength, and a value for a range is a mean over photon energy. The dip is the lowest clear local minimum from 390 to 750 nm, and its place is only rough.", "Local fields would change ε most for light polarised perpendicular to its layers.", "The lowest plasmon is taken as the first energy at which ε₁ rises through zero with an ε₂ under 2, or under 5 if that zero is sharp. The strongest peak of energy loss can lie far higher. Over 8 eV ε₁ often grazes zero, so the plasmon can be many eV wide, and another zero could have counted. Its energy hasn't been tested against measurement."], "values": {"unscreened_plasma_energy_of_free_electrons_eV": 1.93, "least_unscreened_plasma_energy_over_polarisations_eV": 1.53, "polarisation_of_plasmon_and_onset": "in the direction in which the crystal conducts best", "lowest_plasmon_eV": 18.25, "interband_onset_eV": null, "reflectance_percent": {"450 nm": 31, "550 nm": 29, "633 nm": 37, "650 nm": 37}, "permittivity_at_633_nm": {"ε1": 4.4, "ε2": 9.5}, "dip_in_reflectance": {"wavelength_nm": 560, "reflectance_percent": 29}, "interband_ε2": {"0.5 eV": 2.3, "0.75 eV": 6.3, "1 eV": 14, "1.25 eV": 12, "1.5 eV": 8.3, "2 eV": 8.8, "3 eV": 7.4, "5 eV": 9.2}, "colour_CIELAB": {"L*": 62, "a*": 6, "b*": 1, "C*": 6}, "sunlight_absorbed_by_an_opaque_piece_percent": 65, "daylight_through_a_10_nm_film_percent": 51, "width_of_hyperbolic_range_eV": 0.0, "absorption_of_a_small_sphere_in_water_um2_per_um3": {"400 to 700 nm": 12, "700 to 1350 nm": 5.2}, "mean_interband_ε2_from_800_to_2500_nm": 9.2}, "structure": {"cell": {"a": 13.681, "b": 3.685, "c": 6.552, "beta": 117.75}, "sites": [["Ti", "2a", 0, 0, 0], ["Sn", "2d", 0, 0.5, 0.5], ["Se", "4i", 0.1273, 0, 0.443], ["Se", "4i", 0.3755, 0, 0.0309]], "relaxed_in": "r²SCAN+rVV10", "starting_structure": "a calculated one from the Alexandria database"}, "ground_state": {"method": "r²SCAN+rVV10", "program": "dft", "energy_above_hull_meV_per_atom": 66, "magnetic_order": "none"}, "notes_on_the_results": {"notes": ["The free electrons' plasma energy is 1.93 eV (2.1 at 4° from c, 2.1 along b and 1.5 nearly perpendicular to the bc plane). The plasmon is given for light polarised in the direction in which the crystal conducts best. That polarisation's ε₁ first rises through zero at 0.46 eV, but with an ε₂ of 6.3 that is too damped to count as a plasmon. The lowest zero that is sharp, or has little loss, is the plasmon at 18.25 eV.", "Up to 8 eV, the mean ε₂ of the transitions between bands has local peaks of 14 at 1.0 eV, 12 at 1.8 eV, 10 at 3.7 eV and 10 at 5.6 eV. For light polarised in the direction in which the crystal conducts best, the ε₂ of the transitions between bands is already over 1 at 0.3 eV, the lowest energy that is looked at, so no onset is given. A clear window, in which it stays under 1 just above the plasmon, is looked for only where the plasmon lies under 5 eV.", "At 633 nm, by axis, ε is 1.4 + 13i along b, 3.6 + 11i at 17° from c and 8.3 + 5.5i at 11° from a. Depending on the polarisation, the reflectance runs from 27 to 44%, a contrast of 17 points.", "Between 0.5 and 5 eV, a small sphere of it in water absorbs with its most prominent peak at 2.09 eV, where its cross-section for each volume is 14 μm² per μm³ and ε is 1.6 + 8.5i for the polarisation that absorbs most. By 5 eV that cross-section has risen further, to 37. The sphere's plasmon needs ε₁ near −3.5 and a small ε₂.", "From 5.45 eV to 5.83 eV, ε₁ is negative for one polarisation and positive for another, and that is the widest of several such stretches. But to count as hyperbolic it has to be larger in size than ε₂ in both, and no such range is 0.05 eV wide. Within that stretch it comes nearest at 5.70 eV, where ε is −1.8 + 10i along c and 2.2 + 13i perpendicular to the bc plane."]}, "run_times": {"this_property": ["r²SCAN+rVV10 single point with independent-particle optics (6 atoms, 432 k-points, 93 bands, k·p interpolation between the k-points): 95 s on 4 vCPUs (AMD EPYC)."]}}